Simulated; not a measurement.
{"formula": "CaO2", "space_group": "I4/mmm", "property": "Bader charges", "method": {"name": "r²SCAN, with Bader's analysis of the density", "program": "our DFT code", "known_error": "In our tests on over 100 crystals, our DFT code's and VASP's mean charges of an element differed by 0.01 e in the median, and by about 0.3 e at most, in perchlorates, where our DFT code's match a calculation with all the electrons."}, "notes": ["A Bader charge is not an oxidation state: in a salt it's usually smaller, and in an alloy it also counts how the atoms share the space.", "Our own script averages the atoms' charges, and gives any maximum of the density on a bond between two like atoms of a non-metal or metalloid to those atoms.", "The remaining notes are on the crystal's structure and ground state.", "A real form can lie above another if it is made at high pressure or temperature. DFT can also misrank two forms, as r²SCAN puts rutile above anatase, and hcp Co above bcc.", "The gap in r²SCAN is typically 20 to 30% too narrow, by our tests."], "structure": {"cell": {"a": 3.268, "c": 6.734}, "sites": [["Ca", "2a", 0, 0, 0], ["O", "4e", 0, 0, 0.389]], "relaxed_in": "r²SCAN", "starting_structure": "a calculated one from the Materials Project"}, "values": {"mean_charges_e": {"Ca": 1.61, "O": -0.81}, "mean_basin_volumes_Å3": {"Ca": 11.1, "O": 12.4}}, "ground_state": {"method": "r²SCAN", "program": "our DFT code", "energy_above_hull_meV_per_atom": 80, "magnetic_order": "none"}, "notes_on_the_results": {"notes": ["The remaining notes are on the crystal's structure and ground state.", "The crystal lies 80 meV per atom above another structure of this formula, one from OQMD in space group C2/c."]}, "run_times": {"this_property": ["Our DFT code, r²SCAN single point with Bader charges (3 atoms, 1,024 k-points): 2 s on 4 vCPUs (AMD EPYC)."]}}